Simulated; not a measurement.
{"formula": "LaRh2Ga2", "space_group": "I4/mmm", "property": "optical response and colour of a metal", "method": {"name": "r²SCAN", "program": "dft", "known_error": "In our tests on 21 metals, its reflectance near 633 nm missed the measured one by 4 percentage points in the median, but by 19 to 28 in copper, TiN and AuAl₂, and in an earlier test by 38 in VN."}, "notes": ["The spectrum is that of independent particles, without local fields or spin–orbit coupling. The free electrons' damping isn't calculated, but taken as 0.1 eV. The transitions between bands are smeared by 0.1 eV, and their lifetimes, which would smooth peaks and dips, are left out.", "A reflectance is a flat surface's at normal incidence, and the colour is that of its mirror reflection in daylight. They and ε are means over polarisations. The film is free-standing and has that mean ε, and the sunlight is AM1.5G. The sphere is far smaller than the wavelength, and a value for a range is a mean over photon energy.", "r²SCAN misplaces the f levels of La, so the transitions from or to them are unreliable.", "The lowest plasmon is taken as the first energy at which ε₁ rises through zero with an ε₂ under 2, or under 5 if that zero is sharp. The strongest peak of energy loss can lie far higher. Over 8 eV ε₁ often grazes zero, so the plasmon can be many eV wide, and another zero could have counted. Its energy hasn't been tested against measurement."], "structure": {"cell": {"a": 4.313, "c": 10.117}, "sites": [["La", "2a", 0, 0, 0], ["Rh", "4d", 0, 0.5, 0.25], ["Ga", "4e", 0, 0, 0.3677]], "relaxed_in": "r²SCAN", "starting_structure": "a calculated one from the Alexandria database"}, "values": {"unscreened_plasma_energy_of_free_electrons_eV": 4.52, "least_unscreened_plasma_energy_over_polarisations_eV": 3.49, "polarisation_of_plasmon_and_onset": "along c", "lowest_plasmon_eV": 13.78, "interband_onset_eV": null, "reflectance_percent": {"450 nm": 49, "550 nm": 54, "633 nm": 54, "650 nm": 55}, "permittivity_at_633_nm": {"ε1": -1.0, "ε2": 21}, "interband_ε2": {"0.5 eV": 42, "0.75 eV": 29, "1 eV": 23, "1.25 eV": 24, "1.5 eV": 23, "2 eV": 21, "3 eV": 9.7, "5 eV": 7.0}, "plasmonic_quality_−ε1/ε2_at_633_nm": 0.05, "colour_CIELAB": {"L*": 78, "a*": -1, "b*": 5, "C*": 5}, "sunlight_absorbed_by_an_opaque_piece_percent": 41, "daylight_through_a_10_nm_film_percent": 26, "width_of_hyperbolic_range_eV": 0.0, "absorption_of_a_small_sphere_in_water_um2_per_um3": {"400 to 700 nm": 20, "700 to 1350 nm": 6.0}, "mean_interband_ε2_from_800_to_2500_nm": 27}, "ground_state": {"method": "r²SCAN", "program": "dft", "energy_above_hull_meV_per_atom": 0, "magnetic_order": "none"}, "notes_on_the_results": {"notes": ["The free electrons' plasma energy is 4.52 eV (3.5 across c and 6.1 along c). The plasmon is given for light polarised along c, where the crystal conducts best. That polarisation's ε₁ first rises through zero at 2.10 eV, but with an ε₂ of 8.0 that is too damped to count as a plasmon. The lowest zero that is sharp, or has little loss, is the plasmon at 13.78 eV.", "For light polarised along c, the ε₂ of the transitions between bands is already over 1 at 0.3 eV, the lowest energy that is looked at, so no onset is given. A clear window, in which it stays under 1 just above the plasmon, is looked for only where the plasmon lies under 5 eV.", "At 633 nm, by axis, ε is −0.53 + 28i across c and −2.1 + 7.8i along c. Depending on the polarisation, it reflects 59% across c and 45% along c, a contrast of 15 points by the unrounded values.", "The absorption of a small sphere of it in water has no strong, clear peak between 0.5 and 5 eV, but rises to 69 μm² per μm³ by 5 eV. The sphere's plasmon needs ε₁ near −3.5 and a small ε₂.", "From 2.10 eV to 4.55 eV, ε₁ is negative for one polarisation and positive for another, and that is the widest of several such stretches. But to count as hyperbolic it has to be larger in size than ε₂ in both, and no such range is 0.05 eV wide. Within that stretch it comes nearest at 3.28 eV, where ε is −2.9 + 9.0i across c and 3.2 + 7.8i along c."]}, "run_times": {"this_property": ["r²SCAN single point with independent-particle optics (5 atoms, 600 k-points, 88 bands, k·p interpolation between the k-points): 50 s on 4 vCPUs (AMD EPYC)."]}}